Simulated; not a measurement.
{"formula": "CaSn(BO3)2", "space_group": "R-3", "property": "refractive index and optical absorption", "method": {"name": "r²SCAN by independent particles, moved to HSE06's gap, without excitons, local fields, phonons or spin–orbit coupling", "program": "dft", "known_error": "In our tests on 54 crystals with direct gaps over 1.2 eV, it missed the refractive index measured below the gap by 3% on average, while Abbe numbers were about a quarter too high, and absorption near the edge was often only half the measured."}, "notes": ["The remaining notes are on the crystal's structure and ground state.", "The gap in r²SCAN is typically 20 to 30% too narrow, by our tests."], "structure": {"cell": {"a": 4.867, "c": 16.107}, "sites": [["Ca", "3a", 0, 0, 0], ["Sn", "3b", 0, 0, 0.5], ["B", "6c", 0, 0, 0.2395], ["O", "18f", 0.0291, 0.733, 0.2419]], "relaxed_in": "r²SCAN", "starting_structure": "a measured one from the Crystallography Open Database"}, "values": {"refractive_index_at_long_wavelengths": 1.72, "electronic_permittivity": 2.97, "refractive_index_at_589_nm": 1.74, "refractive_index_at_589_nm_by_polarisation": {"across c": 1.77, "along c": 1.69}, "birefringence_at_long_wavelengths": 0.074, "birefringence_at_589_nm": 0.078, "abbe_number": 61, "onset_of_direct_absorption_at_1_per_μm_eV": 6.26, "onset_above_band_gap_eV": 0.38, "onset_of_direct_absorption_at_10_per_μm_eV": 6.96, "direct_absorption_at_589_nm_per_μm": 0, "efficiency_of_an_ideal_solar_cell_0.5_μm_thick_by_direct_absorption_percent": 0.0}, "measured": ["The measured refractive index is 1.66, for visible light polarised along c (quoted by Fleischer et al., U.S. Geological Survey Bulletin 1627, 1984).", "The measured refractive index is 1.778, for visible light polarised in the basal plane (quoted by Fleischer et al., U.S. Geological Survey Bulletin 1627, 1984).", "An index that is measured with visible or near-infrared light lies above its long-wavelength limit, and the more so the nearer the light is to the gap.", "Measured: refractive index 1.778 (nordenskiöldine, dolomite type, at 589 nm, in the basal plane, natural mineral).", "Measured: refractive index 1.778 (nordenskiöldine, at 589 nm, in the basal plane).", "Measured: refractive index 1.66 (nordenskiöldine, dolomite type, at 589 nm, along c, natural mineral).", "Measured: refractive index 1.66 (nordenskiöldine, at 589 nm, along c).", "Measured: refractive index 1.778 (at 589 nm, in the basal plane, mineral optical data).", "Measured: refractive index 1.66 (at 589 nm, along c, mineral optical data).", "Measured: size of the birefringence 0.118 (nordenskioldine)."], "ground_state": {"method": "r²SCAN", "program": "dft", "energy_above_hull_meV_per_atom": 0, "magnetic_order": "none"}, "notes_on_the_results": {"notes": ["Every transition is moved up by 1.15 eV, which makes the least direct gap 6.24 eV, as in HSE06. The band gap in HSE06 is 5.88 eV, and without phonons nothing is absorbed between the two.", "The transition across r²SCAN's least direct gap, at Γ, is allowed: its Kane energy 2|p|²/m is 2.4 eV, as a mean over polarisations (3.5 across c and 0.00 along c). That is summed over the 2 transitions within about 0.03 eV of the lowest.", "Some polarisation reaches 1 per μm at 6.25 eV, and at 6.96 eV all of them do, a spread of 0.71 eV. By axis, it is first reached at 6.25 eV across c and 6.96 eV along c.", "Up to 13 eV, the mean ε₂, smoothed, has peaks of 2.3 at 7.6 eV, 4.1 at 11.2 eV, 3.4 at 11.9 eV and 3.3 at 12.6 eV.", "The onsets share the error of HSE06's gap. In our tests on crystals other than halides to which it gave 4 to 6 eV, HSE06 missed 14 measured band gaps by 0.4 eV on average, nearly always too narrow, and 28 edges of absorption by as much, either way."]}, "run_times": {"this_property": ["HSE06 single point (10 atoms, 4×4×4 k-mesh): 10 s on 16 vCPUs (Intel Xeon).", "r²SCAN single point with independent-particle optics, 2 runs (10 atoms, 196 k-points): 6 s (1 k-point for the optics, 23 empty bands) and 76 s (32 empty bands) on 4 vCPUs (AMD EPYC).", "Together these used 8.1 vCPU-minutes."]}}